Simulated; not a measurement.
{"fragment": "Al(CH3)Cl", "formula": "AlCH3Cl", "face": "η₂-CuAl(001)", "about": "Part of a network of reactions for the thermal atomic layer deposition of CuAl on itself. The slab was cut from the crystal at rev-vdW-DF2's lattice (a = 12.064, b = 4.085, c = 6.914 Å), and is 11.3 Å thick, with its lowest 70% of atoms held and Al and Cu outermost. That cell is monoclinic, with β = 124.9°. In rev-vdW-DF2 it had the lowest surface energy of 43 endings of 6 low-index faces that aren't polar, each in its smallest cell, at chemical potentials midway between those of the film's equilibria with its two neighbouring solids. In rev-vdW-DF2's tests of this slab with Cl, CO and an adatom, a finer k-mesh than the energies' moved an energy of adsorption by up to 0.02 eV (1.6%), a wider cell (where the site was the same) by 0.01 eV (1.1%), and more held layers by 0.05 eV (3.6%), where the percentages are of those energies' mean size. The film is taken to be this form of the crystal, though it may grow in another, or be amorphous.", "method": "Plane-wave PAW DFT. rev-vdW-DF2 made the structures and vibrations, from starts that learned potentials proposed, and r²SCAN+rVV10, optB88-vdW and RPBE are single points on those structures. optB88-vdW is close kin to rev-vdW-DF2, so their agreement shows little, and RPBE has no dispersion, so it binds large fragments too weakly. A star marks what is adsorbed. Each fragment is alone in its cell on a clean face, where a film that grows is crowded and rough. Energies are electronic, with no zero-point energy unless they say so. The slab is Al60Cu55, with its lowest 80 atoms held, in a cell of 1.23 nm² by 30 Å, with a dipole correction. Its k-mesh is 2×2 shifted for structures and 3×3 shifted for energies, which are extrapolated from a Gaussian smearing of 0.2 eV. Each energy had a search for lower electronic states. rev-vdW-DF2's also tested for a magnet, and the other methods have spin only where it found one. Free molecules and solids were relaxed in rev-vdW-DF2 too, in cells and meshes of their own, and each method has one cutoff for them and the slab. Atoms count as bonded within 1.22 times the sum of their covalent radii plus 0.1 Å, and hollows of different stacking aren't told apart. Wavenumbers are with the slab held still, so by the reduced mass the stretch of a bond to one of its atoms is too low, by up to about half where that atom is much the lighter.", "search": "The learned potential PET-MAD relaxed 112 starts, which were made by docking it at random sites. It then tried 64 changes to the lowest. Another learned potential relaxed 144 more starts. DFT relaxed 5 of the proposed structures.", "known_errors": ["Against 9 binding energies of H, O and small molecules on Ru, Rh and Ir, derived from measurements, the mean absolute error was 0.33 eV (29% of the mean size) in rev-vdW-DF2, 0.49 (43%) in r²SCAN+rVV10, 0.33 (29%) in optB88-vdW and 0.29 (25%) in RPBE. In rev-vdW-DF2, all of them were too strong. RPBE's error is mostly that of NH₃ and two alkanes, which it binds too weakly or not at all. In rev-vdW-DF2, 7 differences between them of over 0.2 eV (0.61 on average) were 25% off, and 100% had the right sign. So rev-vdW-DF2 missed our pass mark (0.2 eV and 25%, with differences under 50% off and 85% right in sign). Trends between faces are barely tested. No measured case had a halogen, a precursor or a large ligand, or was on Mo or a compound.", "In all 26 whole reactions that were checked against tabulated enthalpies (of metal halides, carbonyls and RuO₄), all four methods put the way from the gaseous precursor to the film too far uphill, by a mean 1.6 to 1.9 eV a molecule (47% to 57% of the mean size). Their spread doesn't show this error, and how it's shared among the steps is unknown.", "A random 75 early fragments were searched again, about three times as hard and from another seed. In rev-vdW-DF2 that found a state over 0.1 eV lower (3% of a mean formation energy) in 6 of them, by at most 0.8 eV. The larger ones among them had had about 50 to 65 starts on PET-MAD, where later ones have 112."], "first_starts_that_became_something_else_on_PET-MAD": {"AlCl* + CH3*": 5}, "formation_energy_eV": {"reaction": "Al(solid) + CH4(g) + HCl(g) → Al(CH3)Cl* + H2(g)", "rev-vdW-DF2": -1.59, "r²SCAN+rVV10": -1.55, "optB88-vdW": -1.83, "RPBE": -0.97, "range": "0.86 eV, 58% of their mean size (0.28 eV without RPBE)", "signs": "agree"}, "in_rev-vdW-DF2": {"bonded": "Al to 2 Al and 1 Cu; Cl to 1 Al", "bonds_to_the_slab_Å": {"Al1–Cu(s)": [2.53], "Al1–Al(s)": [2.73, 2.73], "Cl6–Al(s)": [2.34]}, "own_bonds_Å": {"Al1–C2": 1.97, "C2–H3": 1.1, "C2–H4": 1.1, "C2–H5": 1.1, "Al1–Cl6": 2.34}, "bader_charge_e": -0.06, "bader_charges_e": {"Al1": 1.51, "C2": -0.7, "H3": 0.01, "H4": 0.0, "H5": -0.0, "Cl6": -0.89}, "work_function_eV": {"clean": 4.09, "with_it": 4.31}, "d_band_centre_of_the_bonded_atoms_when_clean_eV": -3.45, "largest_move_of_a_slab_atom_Å": 0.28, "poses_and_their_eV_above_it_on_the_structures_mesh": [["Al to 2 Al and 1 Cu; Cl to 1 Al", 0.0], ["Al to 3 Al and 2 Cu; Cl to 1 Al", 0.1], ["Al to 3 Al and 1 Cu; Cl to 1 Al", 0.23], ["Al to 2 Al and 1 Cu; Cl to 1 Al", 0.29], ["Al to 1 Al and 1 Cu; Cl to 1 Al", 0.29]], "structure_Å": "Al1 0.00 0.00 1.93; C2 -0.38 -0.63 3.76; H3 0.56 -0.78 4.33; H4 -1.00 0.10 4.31; H5 -0.92 -1.59 3.73; Cl6 1.17 1.99 2.30; Cu(s) -0.79 -1.33 -0.06; Al(s) -1.84 0.97 0.17; Al(s) 1.74 -1.14 0.17; Al(s) 1.52 2.58 0.07"}, "run_times": ["a search for a fragment's poses with the learned potential PET-MAD (121 atoms): 895 s on 16 vCPUs (Intel Xeon).", "relaxations with a learned potential, and not DFT (121 atoms): 31 s on one shared H100.", "rev-vdW-DF2 relaxation of a slab, 6 runs (115 to 121 atoms): 109 to 466 s each on 16 vCPUs (AMD EPYC, Intel Xeon).", "rev-vdW-DF2 single point on a slab, with a search for lower electronic states, 4 runs (115 to 121 atoms): 36 to 890 s each on 16 vCPUs (AMD EPYC, Intel Xeon).", "r²SCAN+rVV10 single point on a slab, with a search for lower electronic states, 2 runs (115 to 121 atoms): 228 to 528 s each on 16 vCPUs (AMD EPYC, Intel Xeon).", "optB88-vdW single point on a slab, with a search for lower electronic states, 2 runs (115 to 121 atoms): 99 to 135 s each on 16 vCPUs (Intel Xeon).", "RPBE single point on a slab, with a search for lower electronic states, 2 runs (115 to 121 atoms): 56 to 85 s each on 16 vCPUs (AMD EPYC).", "rev-vdW-DF2 force constants of an adsorbate by finite differences in the DFT code (121 atoms): 1,141 s on 16 vCPUs (AMD EPYC)."]}